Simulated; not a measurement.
{"subject": "Diffusion of one Cu adatom on Mo(110) with Ru in a quarter of its top layer", "series": ["Adatoms on Mo(110) with Ru in a quarter of its top layer, in which the adatom changes", "Cu adatoms on Mo(110), with a solute in a quarter of its top layer, in which the solute changes"], "substrate": "The cell has Mo₆₀Ru₄ and one adatom, in 10.89 × 10.89 Å at 109°, and is 22.2 Å high. It was cut from the bcc crystal (a = 3.143 Å in r²SCAN+rVV10), with close-packed rows along x, and its lowest 32 atoms are held. The added element's arrangement is a chosen model, p(2×2), and wasn't compared with others, such as mixed, clustered or misfitted ones. The clean slab was relaxed in each semilocal method, also from one random shake, which found nothing lower by over 0.02 eV. No other reconstruction was tried, whatever the real face does.", "method": {"r²SCAN+rVV10": "Plane-wave PAW in the DFT code, with a cutoff of 450 eV (the middle of a smooth one), 3 × 3 k-points centred on Γ, Gaussian smearing of 0.15 eV extrapolated to zero, and a dipole correction. Sites and saddles were run without spin, unless a test of each found a lower magnetic state. Each site and saddle is converged to 0.03 eV/Å on DFT's own forces, and each saddle's DFT curvature along its path is negative or nearly zero, unless a doubt says otherwise. Forces had an SCF tolerance of 1e-6 eV an atom, which is looser than the default. Each energy had the default, and the program's search for lower electronic states.", "PBEsol": "Converged in the same way at its own lattice constant (-0.4%), with a cutoff of 420 eV. Its points began at r²SCAN+rVV10's, and it had no search of its own for other sites or paths.", "RPBE": "Converged in the same way at its own lattice constant (+1.0%), with a cutoff of 420 eV. Its points began at r²SCAN+rVV10's, and it had no search of its own for other sites or paths.", "search": "The learned potential PET-MAD-S v1.6.0 and then PET-OMat-S v1.0.0, corrected to this case's 17 r²SCAN+rVV10 points, proposed the structures. From 14 unlike places it found 2 sites and traced 5 paths between sites, and 6 exchanges with one surface atom, of which DFT followed the lowest if it came within about 0.6 eV of the hops. Every energy here is DFT's, but which sites a saddle joins, and the stability of each point in other directions, rest on that corrected potential. An exchange that DFT didn't follow can still end far below the adatom's lowest site.", "left_out": "The energies have no zero-point or thermal part, and no spin–orbit coupling. The cell is neutral, and the surface has no defects but those named."}, "known_errors": ["No measurement on a strained, capped, alloyed or partly covered metal was compared. Against 87 measured barriers on flat faces, mostly of metals, r²SCAN+rVV10's median error is 26% (0.08 eV), more often too high than too low, which misses our mark of 20%. Between cases that share an adatom or a substrate and differ by over 0.1 eV, it has the right order in 169 of 186 pairs, with a mean error of 47% of the mean difference. The measurements have errors too, and those of different laboratories sometimes differ severalfold. On the 67 that all three have, the median errors are 25% in r²SCAN+rVV10, 26% in PBEsol and 19% in RPBE.", "Against 26 measured adsorption energies of metal atoms, nearly all on metals, r²SCAN+rVV10's median error is 26% (0.53 eV; always guessing the measured median gives 15%), and it binds too strongly in 21. That misses our mark of 10%.", "A harder search from other starts, begun on another potential, was made for 24 random cases of this sort. It changed none of 31 barriers by over 0.03 eV, and 2 more had a value in only one of the searches. Rearranged structures are only met by chance, and it met one over 0.1 eV below the usual search's lowest in 1 of those cases. In one its lowest site was 1.6 eV (20%) higher.", "In 15 random cases on flat metals, two more layers with a finer k-mesh and more vacuum changed barriers by a mean of 0.01 eV (2% of their mean size) and at most 0.03 eV, and adsorption energies by a mean of 0.04 eV (1% or less of their mean size) and at most 0.14 eV. In 1 case the larger cell gave no barrier. In one more the two cells' lowest sites were unlike structures, 2.8 eV apart.", "In 11 random cases on flat metals, a wider cell changed barriers by a mean of 0.01 eV (3% of their mean size) and at most 0.07 eV, and adsorption energies by a mean of 0.04 eV (1% of their mean size) and at most 0.11 eV. In one more the two cells' lowest sites were unlike structures, 1.1 eV apart."], "meanings": "An adsorption energy is from the clean slab and the free atom, and is negative where the atom binds. A barrier for hopping is the highest saddle on the lowest route that was found from the adatom's lowest site to a copy of it, less that site's energy. A structure counts as rearranged, and not as a site, if an atom of the slab has left its place, or if the adatom lies over 2 Å below where it would touch the slab from above (by covalent radii).", "energies_eV": {"barrier for hopping, in the easiest direction": {"r²SCAN+rVV10": 0.395, "PBEsol": 0.392, "RPBE": 0.29}, "adsorption energy": {"r²SCAN+rVV10": -3.811, "PBEsol": -3.787, "RPBE": -2.959}}, "agreement_between_methods": ["The barrier for hopping spans 0.105 eV among these 3 methods, or 29% of their mean size.", "The adsorption energy spans 0.852 eV among these 3 methods, or 24% of their mean size.", "They agree on the sign of each energy that more than one of them gives."], "rates_per_second": {"about": "At 25, 100, 250 and 400 °C, for crossing one copy of that saddle from the site that its barrier counts from, by transition-state theory with no tunnelling or recrossing. Every method takes r²SCAN+rVV10's prefactors, which treat the adatom alone, on a held slab, as a quantum harmonic oscillator. The prefactors haven't been checked against measurements, and an error of 0.1 eV in a barrier changes a rate 49-fold at 25 °C and 5.6-fold at 400 °C.", "hopping, in the easiest direction": {"prefactor": "1.8e12, 1.8e12, 1.8e12, 1.8e12 (from vibrations of 1.7, 3.6 and 5.2 THz at the site, and 3.2 and 5.5 THz across the saddle)", "r²SCAN+rVV10": "3.8e5, 8.3e6, 2.8e8, 2.0e9", "PBEsol": "4.3e5, 9.1e6, 3.0e8, 2.1e9", "RPBE": "2.3e7, 2.2e8, 2.9e9, 1.2e10", "fastest_over_slowest": "60, 26, 10, 6.1"}}, "routes_in_r²SCAN+rVV10": {"barrier for hopping, in the easiest direction": "Routes of this height span the whole plane. On the corrected potential one of them has 2 moves, of 2.2 and 3.3 Å, and advances by (5.4, 0.0) Å."}, "sites_and_saddles_in_r²SCAN+rVV10": {"lowest site": {"place": "a long bridge (the lattice's own site)", "nearest_neighbours_A": "1 Ru at 2.45, 1 Mo at 2.51, 1 Mo at 2.80, 1 Mo at 2.82", "height_over_the_clean_slab's_outermost_atom_A": 1.75, "most_displaced_atom_of_the_slab": "Ru, by 0.11 Å", "adatom's_Bader_charge_e": -0.21, "adatom's_Hirshfeld_moment_muB": 0.0, "change_in_the_work_function_eV": -0.11, "atoms_around_the_adatom_A": "Cu 0.00 0.00 0.00; Ru -0.92 -1.28 -1.87; Mo 1.00 1.44 -1.80; Mo 1.88 -1.17 -1.71; Mo -1.75 1.40 -1.71; Mo 0.06 0.11 -3.90; Mo 0.06 -3.75 -1.75; Mo -3.57 -1.18 -1.75"}, "saddle of the hop": {"energy_over_the_lowest_site_eV": 0.395, "place": "a short bridge", "nearest_neighbours_A": "1 Mo at 2.46, 1 Mo at 2.50", "height_over_the_clean_slab's_outermost_atom_A": 1.98, "most_displaced_atom_of_the_slab": "Mo, by 0.09 Å", "adatom's_Bader_charge_e": -0.21, "adatom's_Hirshfeld_moment_muB": 0.0, "change_in_the_work_function_eV": -0.2, "adatom's_rough_share_of_the_motion_along_the_path": 0.98, "atoms_around_the_adatom_A": "Cu 0.00 0.00 0.00; Mo 1.36 0.01 -2.05; Mo -1.53 0.01 -1.98; Mo 0.31 2.54 -1.94; Ru -0.51 -2.52 -2.08; Mo 2.14 -2.56 -1.94; Ru -2.36 2.62 -2.09"}, "other site 1": {"energy_over_the_lowest_site_eV": 0.119, "place": "a threefold site", "nearest_neighbours_A": "1 Ru at 2.52, 2 Mo at 2.53", "height_over_the_clean_slab's_outermost_atom_A": 1.76, "most_displaced_atom_of_the_slab": "Ru, by 0.14 Å", "adatom's_Bader_charge_e": -0.2, "adatom's_Hirshfeld_moment_muB": 0.0, "change_in_the_work_function_eV": -0.12, "atoms_around_the_adatom_A": "Cu 0.00 0.00 0.00; Ru 1.40 -0.99 -1.85; Mo -1.52 -0.95 -1.78; Mo 0.39 1.75 -1.78; Mo -2.32 1.64 -1.78; Mo -0.50 0.36 -3.89; Mo 3.11 1.66 -1.82; Mo -0.53 -3.48 -1.82"}}, "clean_surface": {"work_function_eV": {"r²SCAN+rVV10": 4.7, "PBEsol": 4.69, "RPBE": 4.41}, "top_layer's_d_band_centre_from_the_Fermi_level_eV": {"r²SCAN+rVV10": {"Mo": -0.28, "Ru": -1.5}}}, "free_atom": {"moment_muB": {"r²SCAN+rVV10": 1.0, "PBEsol": 1.0, "RPBE": 1.0}}, "run_times": ["r²SCAN+rVV10 relaxation of a bulk metal in the DFT code (1 atoms): 9 s on 8 vCPUs (AMD EPYC).", "r²SCAN+rVV10 relaxation of a clean slab (64 atoms): 403 s on 16 vCPUs (AMD EPYC).", "search for sites and paths on the learned potential PET-MAD-S v1.6.0 (65 atoms): 404 s on 8 vCPUs (AMD EPYC).", "r²SCAN+rVV10 single points that steer the search in the DFT code, 4 runs (65 atoms): 44 to 320 s each on 16 vCPUs (AMD EPYC, Intel Xeon).", "search for sites and paths on the learned potential PET-OMat-S v1.0.0, corrected to the DFT points so far, 2 runs (65 atoms): 158 to 351 s each on 8 vCPUs (AMD EPYC).", "r²SCAN+rVV10 points that settle a minimum, and its search for lower states, in the DFT code, 2 runs (65 atoms): 446 to 931 s each on 16 vCPUs (AMD EPYC, Intel Xeon).", "r²SCAN+rVV10 points that settle a saddle, and its search for lower states, in the DFT code (65 atoms): 1,306 s on 16 vCPUs (Intel Xeon Platinum 8488C).", "r²SCAN+rVV10 single point of a clean slab, with the search for lower states, in the DFT code (64 atoms): 627 s on 16 vCPUs (AMD EPYC).", "r²SCAN+rVV10 states of a free atom in the DFT code (1 atoms): 31 s on 8 vCPUs (AMD EPYC).", "r²SCAN+rVV10 single points for the adatom's vibrations in the DFT code, 2 runs (65 atoms): 340 to 429 s each on 16 vCPUs (AMD EPYC 9755, Intel Xeon).", "PBEsol relaxation of a bulk metal in the DFT code (1 atoms): 7 s on 8 vCPUs (AMD EPYC).", "PBEsol relaxation of a clean slab, 2 runs (64 atoms): 32 to 279 s each on 16 vCPUs (AMD EPYC).", "PBEsol single point of a clean slab, with the search for lower states, in the DFT code (64 atoms): 290 s on 16 vCPUs (AMD EPYC).", "PBEsol states of a free atom in the DFT code (1 atoms): 11 s on 8 vCPUs (AMD EPYC).", "PBEsol points that settle a minimum, and its search for lower states, in the DFT code, 2 runs (65 atoms): 333 to 516 s each on 16 vCPUs (AMD EPYC 9755, Intel Xeon 6975P-C).", "PBEsol points that settle a saddle, and its search for lower states, in the DFT code (65 atoms): 463 s on 16 vCPUs (Intel Xeon).", "RPBE relaxation of a bulk metal in the DFT code (1 atoms): 7 s on 8 vCPUs (AMD EPYC).", "RPBE relaxation of a clean slab, 2 runs (64 atoms): 39 to 290 s each on 16 vCPUs (AMD EPYC).", "RPBE single point of a clean slab, with the search for lower states, in the DFT code (64 atoms): 304 s on 16 vCPUs (AMD EPYC).", "RPBE states of a free atom in the DFT code (1 atoms): 11 s on 8 vCPUs (AMD EPYC).", "RPBE points that settle a minimum, and its search for lower states, in the DFT code, 2 runs (65 atoms): 241 to 277 s each on 16 vCPUs (AMD EPYC).", "RPBE points that settle a saddle, and its search for lower states, in the DFT code (65 atoms): 327 s on 16 vCPUs (AMD EPYC)."]}